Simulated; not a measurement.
{"formula": "SrCaIr2N2", "space_group": "P-4m2", "property": "optical response and colour of a metal", "method": {"name": "r²SCAN", "program": "dft", "known_error": "In our tests on 21 metals, its reflectance near 633 nm missed the measured one by 4 percentage points in the median, but by 19 to 28 in copper, TiN and AuAl₂, and in an earlier test by 38 in VN."}, "notes": ["The spectrum is that of independent particles, without local fields or spin–orbit coupling. The free electrons' damping isn't calculated, but taken as 0.1 eV. The transitions between bands are smeared by 0.1 eV, and their lifetimes, which would smooth peaks and dips, are left out.", "The lowest plasmon is taken as the first energy at which ε₁ rises through zero with an ε₂ under 2, or under 5 if that zero is sharp. The strongest peak of energy loss can lie far higher. Over 8 eV ε₁ often grazes zero, so the plasmon can be many eV wide, and another zero could have counted. Its energy hasn't been tested against measurement."], "values": {"unscreened_plasma_energy_of_free_electrons_eV": 5.65, "least_unscreened_plasma_energy_over_polarisations_eV": 1.46, "polarisation_of_plasmon_and_onset": "across c", "lowest_plasmon_eV": 13.31, "interband_onset_eV": null, "reflectance_percent": {"450 nm": 48, "550 nm": 34, "633 nm": 60, "650 nm": 61}, "permittivity_at_633_nm": {"ε1": -2.9, "ε2": 4.5}, "dip_in_reflectance": {"wavelength_nm": 550, "reflectance_percent": 34}, "interband_ε2": {"0.5 eV": 31, "0.75 eV": 23, "1 eV": 14, "1.25 eV": 11, "1.5 eV": 7.8, "2 eV": 4.0, "3 eV": 8.2, "5 eV": 3.6}, "plasmonic_quality_−ε1/ε2_at_633_nm": 0.64, "colour_CIELAB": {"L*": 72, "a*": 17, "b*": -6, "C*": 18}, "sunlight_absorbed_by_an_opaque_piece_percent": 40, "daylight_through_a_10_nm_film_percent": 48, "width_of_hyperbolic_range_eV": 0.57, "absorption_of_a_small_sphere_in_water_um2_per_um3": {"400 to 700 nm": 25, "700 to 1350 nm": 5.5}, "mean_interband_ε2_from_800_to_2500_nm": 17}, "structure": {"cell": {"a": 3.732, "c": 7.56}, "sites": [["Sr", "1a", 0, 0, 0], ["Ca", "1d", 0, 0, 0.5], ["Ir", "2f", 0.5, 0.5, 0.2693], ["N", "2g", 0, 0.5, 0.2675]], "relaxed_in": "r²SCAN", "starting_structure": "a calculated one from the Open Quantum Materials Database"}, "ground_state": {"method": "r²SCAN", "program": "dft", "energy_above_hull_meV_per_atom": 0, "magnetic_order": "none"}, "notes_on_the_results": {"notes": ["A reflectance is a flat surface's at normal incidence, and the colour is that of its mirror reflection in daylight. They and ε are means over polarisations. The film is free-standing, and the sunlight is AM1.5G. The sphere is far smaller than the wavelength, and a value for a range is a mean over photon energy. The dip is the lowest clear local minimum from 390 to 750 nm, and its place is only rough.", "The crystal is so anisotropic that the film is calculated from the whole tensor of ε, and not from its mean. The film's value is the daylight that passes through flat grains which are much wider than the wavelength, averaged over all their orientations, for unpolarised light that falls face on. A single crystal 10 nm thick would pass 44 to 53%, depending on its orientation. A film whose grains are far smaller than its thickness would pass 48%, by Bruggeman's effective medium. We haven't tested either model of the grains against a measured film, and grains of a size between them can give a value outside both.", "The free electrons' plasma energy is 5.65 eV (6.8 across c and 1.5 along c). The plasmon is given for light polarised across c, where the crystal conducts best. That polarisation's ε₁ first rises through zero at 2.28 eV, but with an ε₂ of 6.7 that is too damped to count as a plasmon. The lowest zero that is sharp, or has little loss, is the plasmon at 13.31 eV.", "Up to 8 eV, the mean ε₂ of the transitions between bands has local peaks of 32 at 0.6 eV and 10 at 2.6 eV. For light polarised across c, the ε₂ of the transitions between bands is already over 1 at 0.3 eV, the lowest energy that is looked at, so no onset is given. A clear window, in which it stays under 1 just above the plasmon, is looked for only where the plasmon lies under 5 eV.", "At 633 nm, by axis, ε is −8.3 + 4.3i across c and 8.0 + 5.0i along c. Depending on the polarisation, it reflects 76% across c and 28% along c, a contrast of 48 points.", "Between 0.5 and 5 eV, a small sphere of it in water absorbs with its most prominent peak at 3.62 eV, where its cross-section for each volume is 82 μm² per μm³ and ε is −2.1 + 3.5i for the polarisation that absorbs most. The sphere's plasmon needs ε₁ near −3.5 and a small ε₂.", "From 1.55 eV to 2.12 eV the crystal is hyperbolic: ε₁ is negative for one polarisation and positive for another, and in both larger in size than ε₂. The loss matters least at 2.03 eV, where ε is −6.6 + 4.0i across c and 8.3 + 5.1i along c. Its lower end is set by the positive ε₁, and just beyond it ε is 4.8 + 4.9i along c. Its upper end is set by the negative ε₁, and just beyond it ε is −3.8 + 3.9i across c."]}, "run_times": {"this_property": ["r²SCAN single point with independent-particle optics (6 atoms, 512 k-points, 86 bands, k·p interpolation between the k-points): 65 s on 4 vCPUs (AMD EPYC)."]}}